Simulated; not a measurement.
{"formula": "Ga4SnS7", "space_group": "Pc", "property": "Pockels effect", "method": {"name": "r²SCAN perturbation theory for χ⁽²⁾, the Raman tensors, the Born charges and the vibrations at Γ, in a clamped cell at 0 K and at low optical frequency", "program": "The DFT code, with our own scripts for combining those by Veithen, Gonze and Ghosez's formula", "known_error": "In our tests on ten bulk crystals with gaps over 1.5 eV in r²SCAN, a main entry was typically 16% from the measured one and 0.6 to 1.3 times it, but three or four times off against films of AlN and GaN, and other entries were rougher."}, "notes": ["r is in Voigt's notation, with x along a, y along b and z normal to both. Symmetry gives the entries that aren't listed, and all change sign in the inverted crystal.", "Each largest value is over all polarisations of the light and directions of the field. The field's sense, which isn't given, is the one that makes r positive, and its parts' signs follow that.", "A field E changes the refractive index n by −n³rE/2.", "The electrons' and the ions' parts are given for the six largest entries only.", "Where a cation has a lone pair, as Pb, Bi and Sn can, r²SCAN can greatly overstate the polar distortion, as it did in PbTiO₃ and Sn₂P₂S₆.", "The values leave out spin–orbit coupling.", "The remaining notes are on the crystal's structure and ground state.", "The gap in r²SCAN is typically 20 to 30% too narrow, by our tests."], "structure": {"cell": {"a": 7.31, "b": 6.42, "c": 12.515, "beta": 106.36}, "sites": [["Ga", "2a", 0, 0.0605, 0], ["Ga", "2a", 0.2491, 0.4251, 0.508], ["Ga", "2a", 0.3703, 0.2469, 0.2424], ["Ga", "2a", 0.5044, 0.0726, 0.0022], ["Sn", "2a", 0.8489, 0.3677, 0.1984], ["S", "2a", 0.0916, 0.0642, 0.1915], ["S", "2a", 0.2163, 0.2435, 0.9294], ["S", "2a", 0.3629, 0.4198, 0.6924], ["S", "2a", 0.4771, 0.2628, 0.4367], ["S", "2a", 0.6029, 0.0608, 0.1935], ["S", "2a", 0.7325, 0.2586, 0.9565], ["S", "2a", 0.9626, 0.2702, 0.4358]], "relaxed_in": "r²SCAN", "starting_structure": "a measured one from the Crystallography Open Database"}, "values": {"largest_r_pm_per_V": 11.8, "largest_n3r_pm_per_V": 163, "largest_n3r_over_the_permittivity_along_the_field_pm_per_V": 7.98, "of_the_largest_r": {"light_polarised": "at θ = 3° from z and φ = 0° from x", "field": "at θ = 11° from z and φ = 0° from x", "electrons_part_pm_per_V": 1.83, "ions_part_pm_per_V": 10.0, "clamped_permittivity_along_the_field": 21.4, "vibrations_that_give_most": [{"frequency_cm-1": 39, "part_pm_per_V": 4.78, "kinetic_energy": "51% on Sn, 32% on Ga and 17% on S"}, {"frequency_cm-1": 48, "part_pm_per_V": 2.01, "kinetic_energy": "35% on Sn, 33% on S and 31% on Ga"}]}, "of_the_largest_n3r_over_the_permittivity": {"light_polarised": "at θ = 5° from z and φ = 41° from x", "field": "at θ = 43° from z and φ = −84° from x", "refractive_index": 2.394, "r_pm_per_V": 8.72, "electrons_part_pm_per_V": 1.41, "ions_part_pm_per_V": 7.32, "clamped_permittivity_along_the_field": 15.0, "vibrations_that_give_most": [{"frequency_cm-1": 39, "part_pm_per_V": 3.54, "kinetic_energy": "51% on Sn, 32% on Ga and 17% on S"}, {"frequency_cm-1": 48, "part_pm_per_V": 1.41, "kinetic_energy": "35% on Sn, 33% on S and 31% on Ga"}]}, "r_pm_per_V": {"r33": -11.5, "r23": 2.62, "r31": -2.5, "r51": 2.44, "r11": 1.71, "r13": 1.35, "r21": 1.27, "r53": -1.14, "r42": 0.98, "r62": 0.23}, "electrons_parts_pm_per_V": {"r33": -1.83, "r23": 0.8, "r31": -0.2, "r51": 0.63, "r11": 0.05, "r13": 0.63}, "ions_parts_pm_per_V": {"r33": -9.72, "r23": 1.81, "r31": -2.3, "r51": 1.81, "r11": 1.65, "r13": 0.72}, "refractive_indices_for_light_polarised": {"along b": 2.285, "at θ = 65° from z and φ = 180° from x": 2.387, "at θ = 25° from z and φ = 0° from x": 2.396}}, "ground_state": {"method": "r²SCAN", "program": "dft", "energy_above_hull_meV_per_atom": 0, "magnetic_order": "none"}, "notes_on_the_results": {"notes": ["The electrons' response keeps r²SCAN's own gap, which is about 2.7 eV on its k-mesh, though a mesh can miss the band edges. The cell is clamped, as above its acoustic resonances, so the part that a piezoelectric strain adds is left out.", "The product n³r is largest for about the same light and field as r."]}, "run_times": {"this_property": ["r²SCAN DFPT Raman tensors and χ⁽²⁾ with their ground state (24 atoms, 32 k-points, further k-points of its own for the field's response): 7.1 min on 16 vCPUs (AMD EPYC).", "r²SCAN DFPT Γ-point phonons, permittivity and Born charges with their ground state (24 atoms, 36 k-points, further k-points of its own for the field's response): 2.8 min on 16 vCPUs (AMD EPYC).", "Together these used 2.7 vCPU-hours."]}}